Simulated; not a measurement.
{"formula": "RbNaMoF6", "space_group": "P-31c", "property": "effective masses", "method": {"name": "r²SCAN+U without spin–orbit coupling or phonons, as the bare bands' conductivity masses, averaged over each edge's carriers at 300 K", "program": "The DFT code and BoltzTraP2 26.3.1"}, "notes": ["A carrier's mass is the harmonic mean over directions.", "The distance to the next band is the least at one k-point, among the states within 0.1 eV of the edge.", "A density-of-states mass is that of one band with both spins which would hold as many carriers.", "The moments are held in their order, which a real crystal may have lost at 300 K. Another order, even of nearly the same energy, can halve or double a heavy mass.", "Values are capped at 50 mₑ. A heavier mass is only rough, and the interpolation's noise can make it far too light.", "These masses can depend strongly on the U, and with the same U two codes differed by a quarter in one of our tests. Real carriers in such a crystal may hop as small polarons, which are left out.", "The remaining notes are on the crystal's structure and ground state.", "The gap in r²SCAN+U may be too narrow, but a U on Mo or W can also open a gap in a crystal that is really a metal.", "r²SCAN+U can choose the wrong magnetic order, or give one to a crystal that really has none."], "caution": "Some of these results are doubtful; see the notes after them.", "structure": {"cell": {"a": 5.722, "c": 11.846}, "sites": [["Rb", "2b", 0, 0, 0], ["Na", "2c", "1/3", "2/3", 0.25], ["Mo", "2d", "2/3", "1/3", 0.25], ["F", "12i", 0.0444, 0.3924, 0.6547]], "relaxed_in": "r²SCAN+U (U = 2.7 eV on Mo)", "starting_structure": "a calculated one from the Alexandria database"}, "values": {"electron_mass_mₑ": "over 50", "electron_masses_by_direction_mₑ": {"in the ab plane": "over 50", "along c": "over 50"}, "electron_density_of_states_mass_mₑ": 12, "effective_density_of_conduction_states_at_300_K_per_cm3": 1.1e+21, "conduction_bottom_at": "Γ", "distance_to_the_next_conduction_band_of_its_spin_eV": 0.0, "distance_to_the_conduction_bottom_of_the_other_spin_eV": 1.08, "hole_mass_mₑ": "over 50", "hole_masses_by_direction_mₑ": {"in the ab plane": "over 50", "along c": "over 50"}, "hole_density_of_states_mass_mₑ": 26, "effective_density_of_valence_states_at_300_K_per_cm3": 3.3e+21, "valence_top_at": "M", "distance_to_the_next_valence_band_of_its_spin_eV": 0.0, "distance_to_the_valence_top_of_the_other_spin_eV": "over 3"}, "ground_state": {"method": "r²SCAN+U", "program": "dft", "energy_above_hull_meV_per_atom": 31, "magnetic_order": "ferromagnetic", "kind_of_order_is_decided_in_this_method": false}, "notes_on_the_results": {"notes": ["Electrons, whose edge lies at Γ: 58 mₑ in the ab plane and 70 along c, with a harmonic mean of 62. Their density-of-states mass, that of one band with both spins which would hold as many carriers as all their valleys do, is 12.1 mₑ. At the edge's own wavevector, the next band of its spin lies 0.04 eV higher. Among the states within 0.1 eV of the edge, that vertical distance falls to zero. The other spin's edge lies about 1.08 eV higher.", "The valence band comes within 0.02 eV of its top at Γ too.", "Holes, whose edge lies at M: 75 mₑ in the ab plane and 100 along c, with a harmonic mean of 83. Their band comes within 0.02 eV of that edge at Γ, where the gap counts as direct. Their density-of-states mass, that of one band with both spins which would hold as many carriers as all their valleys do, is 26.0 mₑ. At the edge's own wavevector, the next band of its spin lies 0.04 eV lower. Among the states within 0.1 eV of the edge, that vertical distance falls to zero. The other spin's edge lies about 3.07 eV lower.", "The interpolation failed our checks on a uniform k-mesh of 196 points, so these masses are from one of 500, with any finer points near the band edges.", "A check of the slopes at some points suggests that the interpolation makes the holes about 11% too heavy.", "The remaining notes are on the crystal's structure and ground state.", "The magnetic order is undecided, since the lowest states are too close to rank with confidence."], "on_the_method": {"known_error": "We have no test on magnets or on bands as narrow as its electrons' and holes', whose masses depend strongly on the functional and the U, and whose real carriers often hop as small polarons."}}, "run_times": {"this_property": ["r²SCAN+U single point with band energies, 8 runs (18 atoms, 150 k-points, spin-polarised): from 7 s (bands at 32 k-points) to 1.7 min (bands at 320 k-points) on 16 vCPUs, summing to 4.2 min.", "BoltzTraP2, band interpolation and Boltzmann transport, 2 runs (18 atoms, 6 bands): 4 s (28 irreducible k-points) and 4 s (80 irreducible k-points) on 4 vCPUs (Intel Xeon).", "Together these used 68 vCPU-minutes."]}}